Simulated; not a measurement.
{"formula": "LaMgIr2Ge2", "space_group": "P-3m1", "property": "electric field gradients and quadrupole couplings", "method": {"name": "r²SCAN", "program": "dft", "known_error": "These runs use's own PAW data, which differ from the ground state's."}, "notes": ["The gradients are for atoms at rest. Vzz is the tensor's principal value of largest size. A coupling is the size of eQVzz/h, for the isotope's tabulated quadrupole moment Q (Stone, IAEA, INDC(NDS)-0833, 2021).", "Spin–orbit coupling is left out, which can move the gradients at and beside Ir. In our tests it moved some heavy elements' by next to nothing, and Bi's in Bi₂Se₃ by over half."], "caution": "Some of these results are doubtful; see the notes after them.", "structure": {"cell": {"a": 4.325, "c": 7.045}, "sites": [["La", "1a", 0, 0, 0], ["Mg", "1b", 0, 0, 0.5], ["Ir", "2d", "1/3", "2/3", 0.3095], ["Ge", "2d", "1/3", "2/3", 0.6941]], "relaxed_in": "r²SCAN", "starting_structure": "a calculated one from the Alexandria database"}, "values": {"sites": {"La": {"Vzz_1e21_V_per_m2": -7.25, "asymmetry": 0.0, "isotope": "139La", "quadrupole_coupling_size_MHz": 36.1, "highest_NQR_line_MHz": 7.74}, "Mg": {"Vzz_1e21_V_per_m2": 0.72, "asymmetry": 0.0, "isotope": "25Mg", "quadrupole_coupling_size_MHz": 3.46, "highest_NQR_line_MHz": 1.04}, "Ir": {"Vzz_1e21_V_per_m2": 21.3, "asymmetry": 0.0, "Vzz_axis": "along c (towards a neighbouring Ge)", "isotope": "191Ir", "quadrupole_coupling_size_MHz": 420, "highest_NQR_line_MHz": 210}, "Ge": {"Vzz_1e21_V_per_m2": 10.8, "asymmetry": 0.0, "isotope": "73Ge", "quadrupole_coupling_size_MHz": 51.0, "highest_NQR_line_MHz": 8.49}}}, "ground_state": {"method": "r²SCAN", "program": "dft", "energy_above_hull_meV_per_atom": 76, "magnetic_order": "none"}, "notes_on_the_results": {"notes": ["By Löwdin's projections in the DFT code, Ir's d orbitals hold 8.25 electrons, and dxy + dx²−y² − (dxz + dyz)/2 − dz² is −0.01, with z along the axis of Vzz. These counts move charge from anions to cations, so they compare only between sites with like neighbours, and to about 0.03 electron. A positive imbalance makes Vzz more positive, but uneven p orbitals, which aren't counted, often outweigh it.", "The gradient at Ir is less sure than the known error says.", "At La, Mg and Ge, a coarser mesh of k-points may change the gradient by up to a quarter, or by 0.04 × 10²¹ V/m² where it is small.", "The remaining notes are on the crystal's structure and ground state.", "Started from a learned potential's guess instead, DFT relaxes the crystal into another form, with space group P-3m1 and 18.85 Å³ per atom, which is 40 meV per atom lower, and which the energy above the hull doesn't count."]}, "run_times": {"this_property": ["r²SCAN single point with electric field gradients (6 atoms, 3,600 k-points): 80 s on 4 vCPUs (Intel Xeon).", "r²SCAN single point with electric field gradients on a coarser k-mesh as a check (6 atoms, 2,025 k-points): 30 s on 4 vCPUs (Intel Xeon).", "r²SCAN single point (6 atoms, 972 k-points): 20 s on 4 vCPUs (AMD EPYC).", "Together these used 8.7 vCPU-minutes."]}}